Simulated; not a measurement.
{"formula": "BaCdCl4", "space_group": "P4/nbm", "property": "band gap", "method": {"name": "HSE06, without phonons or spin–orbit coupling, but for the values that name the coupling", "program": "dft"}, "values": {"band_gap_eV": 5.45, "gap_type": "direct", "valence_top_at": "Γ", "conduction_bottom_at": "Γ", "least_direct_gap_eV": 5.45, "band_gap_with_spin_orbit_eV": 5.42}, "structure": {"origin_choice": 2, "cell": {"a": 7.247, "c": 6.629}, "sites": [["Ba", "2a", 0.25, 0.25, 0], ["Cd", "2d", 0.75, 0.25, 0.5], ["Cl", "8m", 0.0648, 0.9352, 0.2545]], "relaxed_in": "r²SCAN+rVV10", "starting_structure": "a calculated one from the Alexandria database"}, "ground_state": {"method": "r²SCAN+rVV10", "program": "dft", "energy_above_hull_meV_per_atom": 32, "band_gap_eV": 4.6, "magnetic_order": "none"}, "notes_on_the_results": {"notes": ["The gap with spin–orbit coupling is HSE06's, less the 0.03 eV that the coupling takes from the gap in r²SCAN on this structure."], "on_the_method": {"known_error": "In our tests on ten ionic halides to which it gave 4 to 6 eV, HSE06 was 1.1 to 2.6 eV narrower than the measured band gap."}}, "run_times": {"this_property": ["HSE06 single point with band energies (12 atoms, 3×3×3 k-mesh, bands at 6 k-points): 23 s on 16 vCPUs (Intel Xeon).", "r²SCAN single point, 2 runs (12 atoms): 10 s (36 k-points) and 28 s (108 k-points) on 4 vCPUs (Intel Xeon).", "r²SCAN single point with band energies, 2 runs (12 atoms, 36 k-points): 17 s (bands at 15 k-points) and 41 s (bands at 35 k-points) on 4 vCPUs (Intel Xeon).", "r²SCAN+SOC single point with band energies (12 atoms, 36 k-points, with a search for the band edges over many further k-points): 17 s on 16 vCPUs (Intel Xeon).", "Together these used 17 vCPU-minutes.", "Of these, the runs added for a study of the band edges with spin–orbit coupling (methods run: r²SCAN, r²SCAN+SOC) used 11 vCPU-minutes.", "A calculation may also rest on runs that weren't added for it."]}}